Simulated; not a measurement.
{"formula": "SrIn2UBr8", "space_group": "P-1", "property": "band gap", "method": {"name": "HSE06, without phonons or spin–orbit coupling", "program": "dft", "known_error": "We have no test on such magnets, and in our tests on four magnetic dioxides of actinides HSE06 missed the measured gap by 0.3 eV on average."}, "notes": ["The least direct gap is taken within one spin.", "Spin–orbit coupling, which is left out, splits the 5f bands of uranium, and may change this gap markedly.", "Coordinates of k are in the reciprocal axes of the conventional cell.", "The remaining notes are on the crystal's structure and ground state.", "The ground state's moments on uranium are the spins alone, without the orbital moments that spin–orbit coupling brings. The real moments on uranium, and their order, may be quite different, or they may vanish.", "An order of f orbitals can distort a crystal far more here than it really does.", "r²SCAN+U can choose the wrong magnetic order, or give one to a crystal that really has none."], "caution": "The crystal's structure or ground state is in some doubt; see the notes after the results.", "values": {"band_gap_eV": 2.16, "gap_type": "between opposite spins", "valence_top_at": "zone-boundary point k = (0.5, 0, 0.5)", "conduction_bottom_at": "zone-boundary point k = (0.5, 0.5, 0)", "least_direct_gap_eV": 2.18, "least_direct_gap_at": "zone-boundary point k = (0.5, 0.5, 0)", "band_gap_with_spin_orbit_eV": null, "sizes_of_the_largest_moments_within_atomic_spheres_μB": {"U": 1.94}}, "structure": {"cell": {"a": 7.344, "b": 7.836, "c": 8.956, "alpha": 74.84, "beta": 73.82, "gamma": 75.02}, "sites": [["Sr", "1a", 0, 0, 0], ["In", "2i", 0.4478, 0.3833, 0.2673], ["U", "1b", 0, 0, 0.5], ["Br", "2i", 0.1591, 0.6408, 0.5624], ["Br", "2i", 0.2241, 0.6189, 0.0211], ["Br", "2i", 0.2514, 0.0673, 0.6577], ["Br", "2i", 0.262, 0.0526, 0.1977]], "relaxed_in": "r²SCAN+U (U = 1 eV on uranium)", "starting_structure": "a calculated one from the Alexandria database"}, "ground_state": {"method": "r²SCAN+U", "program": "dft", "energy_above_hull_meV_per_atom": 69, "band_gap_eV": 1.25, "band_gap_with_spin_orbit_eV": 1.18, "magnetic_order": "ferromagnetic", "kind_of_order_is_decided_in_this_method": false}, "notes_on_the_results": {"notes": ["The valence top is in the minority spin, and the conduction bottom in the other.", "HSE06 with spin–orbit coupling isn't set up here for magnets. The change that the coupling makes in r²SCAN+U would leave a gap of 2.10 eV, but what it does to this partly filled shell there needn't hold in HSE06.", "The remaining notes are on the crystal's structure and ground state.", "The crystal's relaxation moved far from the starting structure.", "The crystal's relaxation began in space group P2/m with 12 atoms in the primitive cell, and didn't keep that symmetry.", "The magnetic order is undecided, since the lowest states are too close to rank with confidence."]}, "run_times": {"this_property": ["HSE06 single point with band energies, 2 runs (12 atoms, 18 k-points, bands at 6 k-points, spin-polarised): 12 to 23 min each on 16 vCPUs (Intel Xeon).", "PBEsol+U single point, 2 runs (12 atoms, 8 k-points, spin-polarised): 22 s to 3.6 min each on 4 vCPUs (Intel Xeon).", "PBEsol+U search for the lowest filling of the orbitals (12 atoms, 8 k-points, spin-polarised, light settings): 4.2 min on 4 vCPUs (Intel Xeon).", "Together these used 9.8 vCPU-hours."]}}